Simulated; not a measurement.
{"formula": "Mg15In4Al", "space_group": "P4/mmm", "property": "electric field gradients and quadrupole couplings", "method": {"name": "r²SCAN", "program": "dft", "known_error": "In our tests on 74 crystals, 83 quadrupole couplings of various elements lay typically 10% from the measured ones, and within 25% four times in five, though small ones can be far off."}, "notes": ["The gradients are for atoms at rest. Vzz is the tensor's principal value of largest size. A coupling is the size of eQVzz/h, for the isotope's tabulated quadrupole moment Q (Stone, IAEA, INDC(NDS)-0833, 2021). A site's number counts its element's sites in the structure's order.", "Spin–orbit coupling is left out, which can move the gradients at and beside In. In our tests it moved some heavy elements' by next to nothing, and Bi's in Bi₂Se₃ by over half."], "caution": "Some of these results are doubtful; see the notes after them.", "structure": {"cell": {"a": 4.44, "c": 22.216}, "sites": [["Mg", "1a", 0, 0, 0], ["Mg", "2e", 0, 0.5, 0.5], ["Mg", "2g", 0, 0, 0.1972], ["Mg", "2g", 0, 0, 0.3992], ["Mg", "4i", 0, 0.5, 0.0957], ["Mg", "4i", 0, 0.5, 0.2982], ["In", "2h", 0.5, 0.5, 0.1974], ["In", "2h", 0.5, 0.5, 0.3991], ["Al", "1c", 0.5, 0.5, 0]], "relaxed_in": "r²SCAN", "starting_structure": "a calculated one from the Alexandria database"}, "values": {"sites": {"Mg1": {"Vzz_1e21_V_per_m2": -0.07, "asymmetry": 0.0, "isotope": "25Mg", "quadrupole_coupling_size_MHz": 0.35, "highest_NQR_line_MHz": 0.105}, "Mg2": {"Vzz_1e21_V_per_m2": -0.18, "asymmetry": 0.08, "isotope": "25Mg", "quadrupole_coupling_size_MHz": 0.847, "highest_NQR_line_MHz": 0.254}, "Mg3": {"Vzz_1e21_V_per_m2": -0.1, "asymmetry": 0.0, "isotope": "25Mg", "quadrupole_coupling_size_MHz": 0.458, "highest_NQR_line_MHz": 0.138}, "Mg4": {"Vzz_1e21_V_per_m2": -0.12, "asymmetry": 0.0, "isotope": "25Mg", "quadrupole_coupling_size_MHz": 0.562, "highest_NQR_line_MHz": 0.169}, "Mg5": {"Vzz_1e21_V_per_m2": -0.09, "asymmetry": 0.72, "isotope": "25Mg", "quadrupole_coupling_size_MHz": 0.421, "highest_NQR_line_MHz": 0.117}, "Mg6": {"Vzz_1e21_V_per_m2": -0.17, "asymmetry": 0.02, "isotope": "25Mg", "quadrupole_coupling_size_MHz": 0.834, "highest_NQR_line_MHz": 0.25}, "In1": {"Vzz_1e21_V_per_m2": null}, "In2": {"Vzz_1e21_V_per_m2": null}, "Al": {"Vzz_1e21_V_per_m2": -0.01}}}, "ground_state": {"method": "r²SCAN", "program": "dft", "energy_above_hull_meV_per_atom": 7, "magnetic_order": "none"}, "notes_on_the_results": {"notes": ["In 10²¹ V/m², Vzz comes out as +0.4 (asymmetry 0.00) at In1 and −0.06 (asymmetry 0.00) at In2. That isn't given as a value, since it changes much with the k-points.", "At Al, a coarser mesh of k-points changes the gradient by 100%.", "By Löwdin's projections, Al's p orbital along the axis of Vzz holds 1.16 electrons, and the two across it 1.18 each on average. These counts move charge from anions to cations, so they compare only between sites with like neighbours, and to about 0.03 electron. In our tests an imbalance of under 0.2 electron followed the gradient poorly.", "At Mg1, Mg2, Mg3, Mg4, Mg5 and Mg6, a coarser mesh of k-points may change the gradient by up to a quarter, or by 0.04 × 10²¹ V/m² where it is small.", "At Al the asymmetry comes out as 0.00, with Vzz along c, and 27Al's coupling and highest NQR line as 0.045 and 0.014 MHz. Only Vzz is given as a value, and it shows only that the gradient is near zero, since in a metal so small a one may be mostly the k-mesh's noise."]}, "run_times": {"this_property": ["r²SCAN single point with electric field gradients, 2 runs (20 atoms): 11 s (256 k-points) and 19 s (392 k-points) on 16 vCPUs (AMD EPYC).", "r²SCAN single point (20 atoms, 484 k-points): 23 s on 16 vCPUs (AMD EPYC).", "Together these used 14 vCPU-minutes."]}}